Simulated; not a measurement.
{"formula": "Ba4SbAs2", "space_group": "I-42d", "property": "electric field gradients and quadrupole couplings", "method": {"name": "r²SCAN+rVV10", "program": "dft", "known_error": "In our tests on 74 crystals, 83 quadrupole couplings of various elements lay typically 10% from the measured ones, and within 25% four times in five, though small ones can be far off."}, "notes": ["The gradients are for atoms at rest. Vzz is the tensor's principal value of largest size. A coupling is the size of eQVzz/h, for the isotope's tabulated quadrupole moment Q (Stone, IAEA, INDC(NDS)-0833, 2021).", "Spin–orbit coupling is left out, which can move the gradients at and beside Sb. In our tests it moved some heavy elements' by next to nothing, and Bi's in Bi₂Se₃ by over half."], "caution": "Some of these results are doubtful; see the notes after them.", "structure": {"cell": {"a": 10.119, "c": 10.055}, "sites": [["Ba", "16e", 0.0737, 0.1737, 0.3102], ["Sb", "4a", 0, 0, 0], ["As", "8d", 0.3737, 0.25, 0.125]], "relaxed_in": "r²SCAN+rVV10", "starting_structure": "a calculated one from the Alexandria database"}, "values": {"sites": {"Ba": {"Vzz_1e21_V_per_m2": -6.6, "asymmetry": 0.49, "isotope": "137Ba", "quadrupole_coupling_size_MHz": 37.7, "highest_NQR_line_MHz": 19.6}, "Sb": {"Vzz_1e21_V_per_m2": 1.5, "asymmetry": 0.0, "isotope": "121Sb", "quadrupole_coupling_size_MHz": 19.7, "highest_NQR_line_MHz": 5.91}, "As": {"Vzz_1e21_V_per_m2": -3.36, "asymmetry": 0.21, "Vzz_axis": "at 38° to its shortest bond (to Ba)", "isotope": "75As", "quadrupole_coupling_size_MHz": 25.3, "highest_NQR_line_MHz": 12.7}}}, "ground_state": {"method": "r²SCAN+rVV10", "program": "dft", "energy_above_hull_meV_per_atom": 53, "magnetic_order": "none"}, "notes_on_the_results": {"notes": ["By Löwdin's projections, As's p orbital along the axis of Vzz holds 1.33 electrons, and the two across it 1.30 each on average. These counts move charge from anions to cations, so they compare only between sites with like neighbours, and to about 0.03 electron. In our tests an imbalance of under 0.2 electron followed the gradient poorly.", "At Ba and Sb, a coarser mesh of k-points may change the gradient by up to a quarter, or by 0.04 × 10²¹ V/m² where it is small."]}, "run_times": {"this_property": ["r²SCAN+rVV10 single point with electric field gradients, 2 runs (14 atoms): 18 s (192 k-points) and 30 s (8×8×8 k-mesh) on 16 vCPUs (AMD EPYC).", "r²SCAN+rVV10 single point (14 atoms, 192 k-points): 20 s on 16 vCPUs (AMD EPYC).", "Together these used 18 vCPU-minutes."]}}